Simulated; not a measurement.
{"property": "formation energy and charge levels of a defect in a 2D semiconductor or insulator", "host": "monolayer WSe₂ (2H) under 2% biaxial compression", "formula": "WSe2", "defect": "Zr on a site of W", "symbol": "Zr_W", "series": ["Atoms on a site of W, in monolayer WSe₂ under 2% biaxial compression, with what is put in changing", "Zr_W in monolayer WSe₂, with the biaxial strain changing"], "method": "Plane-wave PAW DFT in our DFT code, on a free-standing monolayer that repeats only in its plane, with no symmetry and no vibrations. r²SCAN+rVV10 made 60 rough relaxations in a cell of 48 sites at one k-point, from different sites, remade bonds, random moves and net spins, and from the lowest neutral shapes among 120 relaxations in a learned potential. The search had no starts from the learned potential PET-MAD. In 3,051 other cases its starts gave a neutral form over 0.1 eV (4% of a typical gap) below the other first starts' in 1.0%, and such a form of another defect in 2.4%. That test covered only neutral states. r²SCAN+rVV10 relaxed the lowest few at each charge in the main cell of 108 sites at Γ, and HSE06, which has no dispersion here, relaxed the lowest few of those, and each charge's shape at the next. r²SCAN+rVV10 also tried HSE06's lowest. rev-vdW-DF2 relaxed only r²SCAN+rVV10's lowest, or failing that HSE06's. Each of these three functionals has its own lattice, which is strained and held. Forces were brought under 0.025 eV/Å. The charges from −2 to +2 were tried. The screened hybrid is a single point on HSE06's structure. It is r²SCAN with a share of exact exchange that follows the sheet's calculated screening, from 7% at short range to 100% at long range. Spin–orbit coupling is only in the values that name it, which are single points with any moment along the normal. Each listed charge's lowest state in the main cell was tested by our DFT code's search for lower electronic states. A charged cell is corrected to a lone defect by our own form of the dielectric-slab correction (after Komsa and others, Phys. Rev. X 4, 031044), with r²SCAN+rVV10's static polarisabilities and the far atoms' potentials.", "lab_check_and_known_error": "This kind missed its lab check for levels, sites and ionisation energies, and passed it for the type of doping. The levels were measured by tunnelling in Mo and W dichalcogenides on substrates, while these sheets are free, and are themselves uncertain by 0.1 to 0.35 eV. With spin–orbit shifts added, HSE06's one-electron levels missed 21 measured depths by 0.30 eV on average (14% of the gap, against a mark of 10%), mostly by being shallower, and ordered 87% of clearly different pairs rightly. Its charge transition levels missed 12 by 0.29 eV (15%), the screened hybrid's by 0.27 (14%), and both ordered only 55% rightly. HSE06 had the measured type of doping in 24 of 26 cases, and the site, shape or spin in 10 of 14, some of them measured on thicker crystals, and two hosts' ionisation energies missed by 3% on average. Before doubtful measurements were set aside those were 25 of 29, 10 of 15 and, for three hosts, 6%. No formation energy was checked against a measurement. In r²SCAN+rVV10, and mostly in Mo and W dichalcogenides, a cell about twice as large moved formation energies and levels by 0.02 eV on average (under 1% of the mean energy or gap), though a shallow carrier's can move by 0.2. In that functional VASP repeated 49 formation energies to 0.02 eV on average (0.7% of their mean size), and 99 levels to under 0.01 eV (0.3% of the gap). In 59 cases from across this kind, a search with three times the starts found an HSE06 state that was over 0.1 eV lower (4% of a typical gap) at 10 of 195 charges, by up to 0.85 eV, though at none in a Mo or W dichalcogenide.", "definitions": "A defect counts as named while its guests stay near their sites and no other atom leaves its own by most of a bond. Other defects of the same atoms, such as swaps, weren't searched in full. Charge transition levels are thermodynamic, between the lowest shapes and spins found at each charge, and include the weakly screened energy of charging a sheet in vacuum. Of the band gaps, only the screened hybrid's and G₀W₀'s have that energy too, so a level just beyond another method's edge (a negative depth) can be inside a free sheet's gap. The screened hybrid's depths can be a few tenths of an eV too large, as its gap is mostly wider than G₀W₀'s and lacks spin–orbit coupling. A substrate or a dielectric would narrow the gap, and make donors and acceptors shallower. A carrier spreads over the cell if its mean weight on the outer half of the atoms is over 60% of that on all. A charge that is only such a carrier isn't counted, and a method that doesn't hold a charge has no value for its levels. A defect that is positive at mid-gap acts as a donor, and one that is negative as an acceptor, while a neutral one may still be a deep trap. There two charges are given where a level lies within 0.1 eV, and a neutral defect's spread carrier counts as given up. The screening length is 2π times the in-plane polarisability. One-electron levels are Kohn–Sham eigenvalues above that method's valence band, aligned by the far atoms with no charge correction. They're among the ten bands on either side of the last filled one, less those that spread over the cell. Without spin or spin–orbit coupling each holds two electrons. HSE06's solid reservoirs have r²SCAN+rVV10's cells, which are scaled to its own minimum unless they hold layers, chains or molecules. In a limit that is rich in one of the host's elements, the monolayer sets the other's, and no further compound is considered. A method in which the monolayer is unstable against its elements has no such limits. Heights count from the bent sheet, and nearest atoms are in Å from the defect's middle, with z along the normal. Moments are Hirshfeld's. A small v is a vacancy.", "notes": ["Zr_W(+1) is counted, in r²SCAN+rVV10 and the runs that start from it, with a net spin of 1 μB.", "Zr_W(+1) has another spin within 0.05 eV in HSE06, so its spin is undecided.", "Zr_W(0) has another spin within 0.05 eV in HSE06, so its spin is undecided.", "Zr_W(0) ended with other moments in r²SCAN+rVV10 with spin–orbit coupling than it started with.", "At the charge +2, HSE06 didn't hold a further hole at the defect."], "host_values": {"lattice_constants_Å": {"HSE06": [3.221], "r²SCAN+rVV10": [3.233], "rev-vdW-DF2": [3.238]}, "bonds_in_HSE06_Å": {"W–Se": [2.51]}, "band_gap_eV": {"HSE06": 2.15, "screened hybrid": 2.67, "r²SCAN+rVV10": 1.77, "rev-vdW-DF2": 1.55, "r²SCAN+rVV10 with spin–orbit coupling": 1.42}, "valence_band_from_the_vacuum_eV": {"HSE06": -5.4, "screened hybrid": -5.7, "r²SCAN+rVV10": -5.26, "rev-vdW-DF2": -5.24, "r²SCAN+rVV10 with spin–orbit coupling": -5.03}, "static_screening_length_in_r²SCAN+rVV10_Å": 43.5, "formation_energy_eV_per_formula_unit": {"HSE06": -1.9, "r²SCAN+rVV10": -1.58, "rev-vdW-DF2": -1.44}}, "formation_energy_when_neutral_eV": {"from hcp Zr and bcc W": {"HSE06": -0.52, "r²SCAN+rVV10": -0.75, "rev-vdW-DF2": -0.61}, "on the two limits": "They are lower bounds, since a guest's own compounds with the host's elements may form first, which can raise them by several eV.", "W-rich, with Zr from hcp Zr": {"HSE06": -0.52, "r²SCAN+rVV10": -0.75, "rev-vdW-DF2": -0.61}, "Se-rich, with Zr from hcp Zr": {"HSE06": -2.42, "r²SCAN+rVV10": -2.34, "rev-vdW-DF2": -2.05}}, "charge_with_the_Fermi_level_at_mid_gap": {"HSE06": "-1", "screened hybrid": "-1", "r²SCAN+rVV10": "-1", "rev-vdW-DF2": "-1"}, "charges_stable_within_the_gap": {"HSE06": [0, -1, -2], "screened hybrid": [1, 0, -1, -2]}, "charge_transition_levels": [{"transition": "(+1/0)", "caution": "Some of these results are doubtful; see the notes after them.", "from_the_vacuum_eV": {"HSE06": -5.54, "screened hybrid": -5.54, "r²SCAN+rVV10": -5.48, "rev-vdW-DF2": -5.46}, "above_the_valence_band_eV": {"HSE06": -0.13, "screened hybrid": 0.16, "r²SCAN+rVV10": -0.22, "rev-vdW-DF2": -0.23}, "below_the_conduction_band_eV": {"HSE06": 2.29, "screened hybrid": 2.51, "r²SCAN+rVV10": 1.98, "rev-vdW-DF2": 1.77}, "notes_on_the_results": {"caution": ["At the charge +1, r²SCAN+rVV10 has another shape or spin than HSE06, and rev-vdW-DF2 starts from that."]}}, {"transition": "(0/-1)", "from_the_vacuum_eV": {"HSE06": -4.74, "screened hybrid": -4.75, "r²SCAN+rVV10": -4.72, "rev-vdW-DF2": -4.71, "r²SCAN+rVV10 with spin–orbit coupling": -4.57}, "above_the_valence_band_eV": {"HSE06": 0.66, "screened hybrid": 0.95, "r²SCAN+rVV10": 0.55, "rev-vdW-DF2": 0.52, "r²SCAN+rVV10 with spin–orbit coupling": 0.46}, "below_the_conduction_band_eV": {"HSE06": 1.49, "screened hybrid": 1.71, "r²SCAN+rVV10": 1.22, "rev-vdW-DF2": 1.02, "r²SCAN+rVV10 with spin–orbit coupling": 0.97}}, {"transition": "(-1/-2)", "from_the_vacuum_eV": {"HSE06": -3.88, "screened hybrid": -3.88, "r²SCAN+rVV10": -3.87, "rev-vdW-DF2": -3.89, "r²SCAN+rVV10 with spin–orbit coupling": -3.79}, "above_the_valence_band_eV": {"HSE06": 1.53, "screened hybrid": 1.82, "r²SCAN+rVV10": 1.4, "rev-vdW-DF2": 1.35, "r²SCAN+rVV10 with spin–orbit coupling": 1.24}, "below_the_conduction_band_eV": {"HSE06": 0.62, "screened hybrid": 0.85, "r²SCAN+rVV10": 0.37, "rev-vdW-DF2": 0.2, "r²SCAN+rVV10 with spin–orbit coupling": 0.19}}], "agreement_of_the_methods": "HSE06, r²SCAN+rVV10 and rev-vdW-DF2 agree on the sign of the formation energy from the elements, and span 0.23 eV, or 31% of the largest. HSE06, screened hybrid, r²SCAN+rVV10 and rev-vdW-DF2 agree on its charge at mid-gap. From the vacuum, the 4 functionals' (+1/0) levels span 0.08 eV, or 4% of HSE06's gap. From the vacuum, the 4 functionals' (0/-1) levels span 0.04 eV, or 2% of HSE06's gap. From the vacuum, the 4 functionals' (-1/-2) levels span 0.02 eV, or 1% of HSE06's gap.", "states": [{"charge": 1, "method": "HSE06", "net_spin_μB": 3, "structure": "One Zr lies on a site of W, with 6 Se at 2.61 Å and 6 W at 3.32 Å.", "largest_moments_μB": ["Zr 0.34", "W 0.28", "W 0.28", "W 0.28", "W 0.28", "W 0.28", "W 0.28"], "Bader_charges_e": ["Zr +1.79"], "one_electron_levels_in_the_gap_eV": {"HSE06": ["1.89: up, empty, 59% on W, 41% on Se", "0.48 (×3): down, empty, 58% on W, 32% on Se, 10% on Zr"]}, "charge_correction_eV": 0.73, "nearest_atoms": ["Zr 0.00 0.00 0.00", "Se 1.71 -0.99 1.71", "Se -1.71 -0.99 1.71", "Se -1.71 -0.99 -1.71", "Se 0.00 1.98 1.71", "Se 0.00 1.98 -1.71", "Se 1.71 -0.99 -1.71", "W 1.69 -2.85 0.00", "W 3.32 -0.04 0.00", "W 1.63 2.89 0.00", "W -3.32 -0.04 0.00", "W -1.69 -2.85 0.00", "W -1.63 2.89 0.00"], "next_states_found": [{"higher_by_eV": {"HSE06": 0.01}, "net_spin_μB": 1, "structure": "One Zr lies on a site of W, with 6 Se at 2.61 Å and 6 W at 3.32 Å."}]}, {"charge": 0, "method": "HSE06", "net_spin_μB": 2, "structure": "One Zr lies 0.05 Å sideways from a site of W, with 6 Se at 2.60 (×4) and 2.64 (×2) Å and 6 W at 3.22 (×2), 3.31 (×2) and 3.36 (×2) Å.", "largest_moments_μB": ["W 0.28", "W 0.28", "W 0.28", "W 0.28", "Zr 0.22"], "Bader_charges_e": ["Zr +1.77"], "one_electron_levels_in_the_gap_eV": {"HSE06": ["1.98: up, empty, 54% on W, 46% on Se", "0.59 (×2): down, empty, 56% on W, 33% on Se, 10% on Zr"], "r²SCAN+rVV10 with spin–orbit coupling": ["0.16 (×2): empty"]}, "nearest_atoms": ["Zr 0.00 0.00 0.00", "Se 0.00 2.02 1.70", "Se 0.00 2.02 -1.70", "Se 1.70 -0.93 1.73", "Se 1.70 -0.93 -1.73", "Se -1.71 -0.93 1.73", "Se -1.71 -0.93 -1.73", "W 1.62 -2.78 0.00", "W -1.63 -2.78 0.00", "W 3.31 0.01 0.00", "W -3.31 0.01 0.00", "W -1.62 2.94 0.00", "W 1.62 2.94 0.00"], "next_states_found": [{"higher_by_eV": {"HSE06": 0.01}, "net_spin_μB": 0, "structure": "One Zr lies 0.05 Å sideways from a site of W, with 6 Se at 2.60 (×4) and 2.63 (×2) Å and 6 W at 3.22 (×2), 3.30 (×2) and 3.36 (×2) Å. Its moments are opposed (a broken-symmetry state), so this isn't a true gap between multiplets."}, {"higher_by_eV": {"HSE06": 0.1}, "net_spin_μB": 0, "structure": "One Zr lies 0.10 Å sideways from a site of W, with 6 Se at 2.57 (×2) and 2.63 (×4) Å and 6 W at 3.16 (×2), 3.27 (×2) and 3.41 (×2) Å."}]}, {"charge": -1, "method": "HSE06", "net_spin_μB": 1, "structure": "One Zr lies 0.05 Å sideways from a site of W, with 6 Se at 2.59 (×2) and 2.62 (×4) Å and 6 W at 3.21 (×2), 3.27 (×2) and 3.35 (×2) Å.", "largest_moments_μB": ["W 0.28", "W 0.27", "Zr 0.10"], "Bader_charges_e": ["Zr +1.75"], "one_electron_levels_in_the_gap_eV": {"HSE06": ["0.15 (×2): up, filled, 65% on W, 30% on Se", "0.07: down, filled, 58% on W, 33% on Se, 10% on Zr", "0.16: down, filled, 66% on W, 29% on Se, 5% on Zr", "0.74: down, empty, 56% on W, 34% on Se, 10% on Zr"], "r²SCAN+rVV10 with spin–orbit coupling": ["0.01: filled", "0.14: filled", "0.27: empty"]}, "charge_correction_eV": 0.8, "nearest_atoms": ["Zr 0.00 0.00 0.00", "Se 1.65 -0.95 1.75", "Se 1.65 -0.95 -1.75", "Se -1.74 -0.95 1.72", "Se -0.05 1.98 1.71", "Se -1.74 -0.95 -1.72", "Se -0.05 1.98 -1.72", "W 3.21 0.02 0.00", "W 1.58 -2.79 0.00", "W -1.67 -2.81 0.00", "W 1.60 2.85 0.00", "W -3.35 -0.03 0.00", "W -1.65 2.91 0.00"]}, {"charge": -2, "method": "HSE06", "net_spin_μB": 0, "structure": "One Zr lies on a site of W, with 6 Se at 2.61 Å and 6 W at 3.26 Å.", "Bader_charges_e": ["Zr +1.73"], "one_electron_levels_in_the_gap_eV": {"HSE06": ["0.15: filled, 50% on W, 37% on Se, 14% on Zr", "0.31 (×2): filled, 61% on W, 32% on Se, 7% on Zr"], "r²SCAN+rVV10 with spin–orbit coupling": ["0.02 (×2): filled", "0.26 (×2): filled"]}, "charge_correction_eV": 3.15, "nearest_atoms": ["Zr 0.00 0.00 0.00", "Se 0.00 1.95 -1.73", "Se -1.69 -0.97 1.73", "Se -1.69 -0.97 -1.73", "Se 0.00 1.95 1.73", "Se 1.69 -0.97 1.73", "Se 1.69 -0.97 -1.73", "W 1.64 -2.82 0.00", "W 1.62 2.83 0.00", "W -3.26 -0.01 0.00", "W -1.64 -2.82 0.00", "W -1.62 2.83 0.00", "W 3.26 -0.01 0.00"]}], "run_times": ["r²SCAN+rVV10 single point in our DFT code (48 atoms): 22 s on 4 vCPUs (AMD EPYC).", "r²SCAN+rVV10 rough relaxations of the search, up to eight in turn, in our DFT code, 15 runs (48 atoms): 64 to 1,607 s each on 4 vCPUs (AMD EPYC 9755).", "relaxations with a learned potential, and not DFT (48 atoms): 5 s on one shared H100.", "r²SCAN+rVV10 single point in our DFT code, 6 runs (108 atoms): 87 to 164 s each on 16 vCPUs (AMD EPYC 9755, Intel Xeon, Intel Xeon 6975P-C).", "r²SCAN+rVV10 relaxation in our DFT code, 9 runs (108 atoms): 75 to 262 s each on 16 vCPUs (AMD EPYC 9755).", "HSE06 single point in our DFT code (108 atoms): 206 s on 16 vCPUs (Intel Xeon).", "HSE06 relaxation in our DFT code, 9 runs (108 atoms): 13 to 28 s each on one H100.", "HSE06 search for a lower electronic state in our DFT code, 4 runs (108 atoms): 39 to 63 s each on one H100.", "r²SCAN+rVV10 search for a lower electronic state in our DFT code, 5 runs (108 atoms): 434 to 1,383 s each on 16 vCPUs (AMD EPYC 9755, Intel Xeon Platinum 8375C).", "screened hybrid single point in our DFT code (108 atoms): 26 s on one H100.", "screened hybrid single point with a search for a lower electronic state in our DFT code, 4 runs (108 atoms): 49 to 107 s each on one H100.", "rev-vdW-DF2 single point in our DFT code (108 atoms): 39 s on 16 vCPUs (Intel Xeon).", "rev-vdW-DF2 relaxation with a search for a lower electronic state in our DFT code, 4 runs (108 atoms): 112 to 382 s each on 16 vCPUs (AMD EPYC 9755, Intel Xeon 6975P-C).", "r²SCAN+rVV10 spin–orbit single point in our DFT code (108 atoms): 21 s on one H100.", "r²SCAN+rVV10 spin–orbit single point with a search for a lower electronic state in our DFT code, 4 runs (108 atoms): 23 to 63 s each on one H100."]}